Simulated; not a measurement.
{"formula": "AgCu(SeO4)2", "space_group": "P-1", "property": "magnetic ordering temperature, exchange couplings and magnons", "method": {"name": "r²SCAN+U (U = 3 eV on Cu) fit to collinear orders' energies, with a classical Monte Carlo", "program": "The DFT code and UppASD 6.0.2", "known_error": "Our tests had too few crystals with such spins to give its error."}, "notes": ["These values belong to the calculated collinear order, which may well not be the real one, and another order would have others.", "The couplings are from the energies of collinear orders, with the relaxed crystal held. 22 runs were made, in cells of up to 48 atoms. The k-meshes have 36 to 64 points.", "Without a U, this fit gave KCuF₃ five times its measured temperature, so with spins on Cu its temperatures may be far too high.", "The model leaves out anisotropy, which can hold a collinear order against a small gain.", "The Curie–Weiss temperature is much rougher than an ordering temperature, and can have the wrong sign where couplings compete.", "A coupling's neighbours are the number of such pairs that an atom of its first site has, on average.", "With the same couplings, quantum spins S would have mean-field and Curie–Weiss temperatures (S + 1)/S times as large as these classical ones.", "With a U the couplings and magnons may still be too strong. Classical spins order too low, which can hide that in the temperature.", "The remaining notes are on the crystal's structure and ground state.", "r²SCAN+U can choose the wrong magnetic order, or give one to a crystal that really has none.", "Where Cu is beyond divalent, the gap and the moments can be false: r²SCAN with a U gave both to LaCuO₃, whose films are paramagnetic metals (Wang et al., arXiv:2504.07369, 2025).", "With a U, an order of the d orbitals can distort a crystal far more than it really does."], "caution": "Some of these results are doubtful; see the notes after them.", "structure": {"cell": {"a": 4.887, "b": 4.97, "c": 7.077, "alpha": 94.89, "beta": 93.56, "gamma": 110.09}, "sites": [["Ag", "1a", 0, 0, 0], ["Cu", "1b", 0, 0, 0.5], ["Se", "2i", 0.3533, 0.6469, 0.2666], ["O", "2i", 0.2212, 0.2881, 0.2522], ["O", "2i", 0.2392, 0.7647, 0.4587], ["O", "2i", 0.2663, 0.7476, 0.0626], ["O", "2i", 0.2845, 0.2497, 0.7089]], "relaxed_in": "r²SCAN+U (U = 3 eV on Cu)", "starting_structure": "a calculated one, made by putting other elements into a structure from the Materials Project or the Crystallography Open Database and relaxing it with the learned potential PET-OMat"}, "values": {"curie_temperature_K": null, "mean_field_temperature_K": null, "curie_weiss_temperature_K": -58, "model_keeps_the_order": false, "magnon_bandwidth_meV": null, "mean_spins_with_what_they_induce_μB": {"Ag": 1.0, "Cu": 1.0}, "chief_couplings": [{"pair": "Ag–Cu", "distance_Å": 3.54, "neighbours": 2, "spins": "opposed", "J_meV": 0.9}, {"pair": "Ag–Cu", "distance_Å": 5.85, "neighbours": 4, "spins": "opposed", "J_meV": -4.76}, {"pair": "Ag–Cu", "distance_Å": 6.21, "neighbours": 2, "spins": "opposed", "J_meV": 0.16}, {"pair": "Ag–Cu", "distance_Å": 6.27, "neighbours": 2, "spins": "opposed", "J_meV": 0.56}, {"pair": "Cu–Cu", "distance_Å": 4.89, "neighbours": 2, "spins": "parallel", "J_meV": 0.72}, {"pair": "Cu–Cu", "distance_Å": 5.65, "neighbours": 2, "spins": "parallel", "J_meV": 0.4}, {"pair": "Ag–Ag", "distance_Å": 4.97, "neighbours": 2, "spins": "parallel", "J_meV": -0.19}]}, "ground_state": {"method": "r²SCAN+U", "program": "dft", "energy_above_hull_meV_per_atom": 2, "magnetic_order": "ferrimagnetic"}, "notes_on_the_results": {"notes": ["They are fitted to E = −Σ J e·e over pairs of unit vectors, so a positive J favours parallel spins. There are 14 couplings, out to 7.1 Å, which take in those of longer bonds. Of the couplings, 6 are too small to tell from none, and taken as none. The fit has no separate term for one bond within that reach. The fit misses the energies by 0.14 meV per spin, where those energies span 22 meV per spin. Divalent silver is like divalent copper, for which KCuF₃ came out over four times too warm, and it has hardly been tested here. One of the orders lies 2.5 meV per spin below the calculated order.", "All of one atom's couplings add up to: Ag +15.4, Cu +18.0 meV. In such a sum each counts as positive where it favours this order. In the model, parallel spins lie 16 meV per spin above this order, with the structure held.", "Cooled in UppASD, the model ends in another collinear order, 2.4 meV per spin below this order. That gain is 22.2% of the cooled state's energy. In that state the Ag–Cu pairs at 3.54 Å that are opposed in this order have a mean cosine of +1.00, and the Ag–Cu pairs at 6.27 Å that are opposed in this order have a mean cosine of +1.00.", "In a classical Monte Carlo (UppASD) the cooled state orders at 56 K, against 83 K in mean field. Since that state isn't the collinear order that was calculated, neither of its temperatures is given as a value.", "The remaining notes are on the crystal's structure and ground state.", "The crystal's relaxation began in space group C2/m with 12 atoms in the primitive cell, and didn't keep that symmetry.", "The crystal has moments on Ag, which has no U, and in our tests on such compounds the gap in r²SCAN+U was typically a third of HSE06's."]}, "run_times": {"this_property": ["r²SCAN+U single point, 22 runs (spin-polarised): from 22 s (24 atoms, 64 k-points) to 69 s (48 atoms, 36 k-points) on 16 vCPUs (AMD EPYC), summing to 16 min.", "UppASD, classical Heisenberg Monte Carlo temperature scan with the model's ground state (4 spins and 26 couplings per cell, supercells of some thousands of spins): 39 s on 16 vCPUs (AMD EPYC).", "Together these used 4.4 vCPU-hours."]}}